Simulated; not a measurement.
{"formula": "KBiS2", "space_group": "R-3m", "property": "point defect", "of": {"defect": "Bi vacancy"}, "method": {"name": "r²SCAN+rVV10 supercell at one k-point, searched from several starting structures in PBEsol, corrected for its size, and set against HSE06's band edges", "program": "VASP 6.6.1, with our DFT code for the band edges and the permittivity, and pydefect 0.10.1 for the correction"}, "notes": ["Charges from +3 to −3 were calculated, in a supercell of 48 atoms whose images lie 11.3 Å apart. There, at one mean-value k-point, away from Γ, VASP relaxed 42 defect structures with PBEsol, and then, with r²SCAN+rVV10, the best at each charge that the defect held. A relaxation stops, often at its first step in the second functional, once it is predicted to gain under 4 meV more in the first or 8 meV in the second, and that gain is counted. One that runs out of steps may have up to 50 meV left. The size correction (after Kumagai and Oba) uses a static permittivity of 8 to 60 by axis.", "At a charge of −1 or above, the vacancy's holes can bond the anions around it in many ways. So further starting structures brought those anions together, or moved one towards the empty site. The most promising new structures, if any, were also relaxed in r²SCAN+rVV10, and count where it finds them clearly lower. A still lower one isn't ruled out.", "The remaining notes are on the crystal's structure and ground state.", "Without spin–orbit coupling, the gap in r²SCAN+rVV10 of a compound of Pb, Bi or Po can be far wider than the real one, as it is in PbTe and Bi₂Te₃.", "With spin–orbit coupling a gap in r²SCAN+rVV10 is usually too narrow, so it needn't be nearer the real one than the gap without."], "caution": "Some of these results are doubtful; see the notes after them.", "structure": {"cell": {"a": 4.105, "c": 22.032}, "sites": [["K", "3a", 0, 0, 0], ["Bi", "3b", 0, 0, 0.5], ["S", "6c", 0, 0, 0.2382]], "relaxed_in": "r²SCAN+rVV10", "starting_structure": "a measured one from the Crystallography Open Database"}, "values": {"host_band_gap_eV": 2.14, "stable_charges": [3, 1, -3], "further_charges_may_be_stable": true, "transition_levels": [{"charges": "+3/+1", "above_valence_band_eV": 0.63, "below_conduction_band_eV": 1.5}, {"charges": "+1/-3", "above_valence_band_eV": 1.04, "below_conduction_band_eV": 1.1}], "formation_energy_with_fermi_level_at_valence_band_top_eV": {"+3": -0.17, "+1": 1.1, "0": 2.73, "-1": 3.59, "-3": 5.26}, "formation_energy_with_fermi_level_in_mid_gap_eV": null, "growth_for_these_energies": {"favours_the_defect": "most", "chemical_potentials_from_elements_at_0_K_eV": {"Bi": -1.33}, "in_equilibrium_with": ["solid K₂S₅ from the Materials Project", "solid K₂S₃ from the Materials Project"]}, "opposite_growth": {"chemical_potentials_from_elements_at_0_K_eV": {"Bi": 0.0}, "in_equilibrium_with": ["elemental Bi"], "adds_to_formation_energy_eV": 1.33}}, "ground_state": {"method": "r²SCAN+rVV10", "program": "our DFT code", "energy_above_hull_meV_per_atom": 0, "magnetic_order": "none"}, "notes_on_the_results": {"notes": ["Aligned by the mean electrostatic potential, HSE06's valence-band top lies 0.27 eV below r²SCAN+rVV10's, and its conduction-band bottom 0.09 eV above r²SCAN+rVV10's, whose gap is 1.78 eV with the supercell's settings. These values leave out spin–orbit coupling, which narrows the ground state's gap by 0.55 eV. Unless it is said below, a deep level stays put while those edges move, so its depth changes by that edge's shift.", "The level (+3/+1) takes more than one electron at once, and there the charge +2 lies at most 0.63 eV higher (which is what a free hole adds to the charge of +1), so the size of any negative U isn't known.", "At a charge of −3, its 6 nearest S (at first 2.85 Å away) move about 0.1 Å outwards. At a charge of +1, one S atom nearby moves 2.6 Å, into the empty site, and then has 2 S at 2.10 Å. At a charge of +3, one S atom nearby moves 3.3 Å, into the empty site, and then has 3 S at 2.07 Å.", "At a charge of −1 it or the atoms near it can rearrange, but the best such structure that was found misses being stable by 0.41 eV where it comes nearest: one S atom nearby moves 1.0 Å towards the site, and then has 1 S at 2.09 Å, while one other S atom moves 1.0 Å towards the site.", "Where this defect's charge is +3, an atom has left its site, or a carrier lies some way off, so the defect has no clear centre. The size correction's point charge is then put at whichever of several places, among the defect's parts, makes the correction largest. One point charge describes so extended a defect only roughly, so that energy and its levels are less sure.", "With the Fermi level at the conduction-band bottom, K on Bi's site and a distant vacancy of K together cost 0.5 eV less, so there this vacancy may turn into such a pair.", "With the Fermi level at the valence-band top, the formation energy is 4.71 eV at a charge of −2. By these runs that charge is never stable.", "With the Fermi level less than 0.06 eV above the valence-band top, or near enough to the conduction-band bottom, its energy is below zero, so it would form until it had pushed the Fermi level back.", "At a charge of +3 it has in effect become S on Bi's site beside a vacancy of S. No barrier to that change was calculated, so a plain vacancy may persist, with other levels. Only the nearest neighbours are listed, so longer bonds may be left out.", "Separate calculations, on this crystal or similar ones, suggest that, at a charge of −3, the vacancy may have a lower structure than this search found, in which an atom of another element has left its own site for the empty one. So the values that this is estimated to change most aren't given, and others may be off by some tenths of an eV. The other values and notes are for the structures that were found, which may persist behind a barrier that wasn't calculated.", "The remaining notes are on the crystal's structure and ground state.", "Learned potentials relaxed some other structures of this formula and put them higher, and DFT didn't calculate them, so one may still be lower."], "on_the_method": {"known_error": "This sort of defect wasn't checked systematically, but donors' levels deeper than 0.1 eV were 0.4 eV from measured ones on average, and anion vacancies' 0.6 eV; formation energies were 0.5 eV off for Schottky and Frenkel pairs, nearly all in halides, and a like calculation of neutral oxygen vacancies was 0.8 eV off."}}, "run_times": {"this_property": ["Our DFT code, r²SCAN single point, 2 runs (4 atoms): 4 s (100 k-points) and 6 s (392 k-points) on 4 vCPUs (AMD EPYC).", "Our DFT code, r²SCAN single point with band energies, 4 runs (4 atoms, 100 k-points): from 4 s (bands at 15 k-points) to 7 s (bands at 69 k-points) on 4 vCPUs (AMD EPYC), summing to 22 s.", "Our DFT code, HSE06 single point with band energies (4 atoms, 100 k-points, bands at 5 k-points): 34 s on 16 vCPUs (AMD EPYC).", "Our DFT code, r²SCAN single point with band energies (4 atoms, 196 k-points, bands at 4 k-points): 7 s on 4 vCPUs (AMD EPYC).", "Our DFT code, r²SCAN DFPT Γ-point phonons, permittivity and Born charges with their ground state (4 atoms, 196 k-points, further k-points of its own for the field's response): 22 s on 4 vCPUs (AMD EPYC).", "Our DFT code, r²SCAN DFPT Γ-point phonons with their ground state (4 atoms, 578 k-points): 13 s on 16 vCPUs (AMD EPYC).", "pydefect, finite-size charge corrections, 52 runs: 2 to 8 s each on 4 vCPUs, summing to 2.3 min.", "Its runs, timed or not, include those on the perfect crystal, and any on an element, but not those behind its hull of competing phases."]}}